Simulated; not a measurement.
{"formula": "Cu2InAlS4", "space_group": "I-4", "property": "point defect", "of": {"defect": "Al on In's site"}, "method": {"name": "HSE06 supercell at one k-point, with the atoms held where r²SCAN left them after a search in PBEsol, and corrected for its size", "program": "VASP 6.6.1, with our DFT code for the band gap and the permittivities, and pydefect 0.10.1 for the correction"}, "notes": ["Charges from +2 to −2 were calculated, in a supercell of 48 atoms whose images lie 10.1 Å apart. There, at one mean-value k-point, away from Γ, VASP relaxed 15 defect structures with PBEsol, and then, with r²SCAN, the best at each charge that the defect held. A relaxation stops, often at its first step in the second functional, once it is predicted to gain under 4 meV more in the first or 8 meV in the second, and that gain is counted. One that runs out of steps may have up to 50 meV left. The size correction (after Kumagai and Oba) uses a static permittivity of 9.2 to 9.7 by axis.", "VASP then ran HSE06 on one of the defect's structures and on the perfect cell, with the atoms held. Those are the states that were stable in r²SCAN or might become so, and the hybrid hasn't tested any other charge. The valence-band top is the perfect cell's highest level, moved by r²SCAN's step from its k-point to the true top, and the gap of 2.1 eV is HSE06's by our DFT code.", "An electron that might trap itself beside it wasn't sought. Only the nearest neighbours are listed, so longer bonds may be left out.", "The remaining notes are on the crystal's structure and ground state.", "r²SCAN puts Cu's and Ag's filled d levels too high, so such a compound's gap is typically 0.6 to 1.1 eV too narrow, and can close."], "structure": {"cell": {"a": 5.406, "c": 10.805}, "sites": [["Cu", "2a", 0, 0, 0], ["Cu", "2c", 0, 0.5, 0.25], ["In", "2b", 0, 0, 0.5], ["Al", "2d", 0, 0.5, 0.75], ["S", "8g", 0.2319, 0.2399, 0.8674]], "relaxed_in": "r²SCAN", "starting_structure": "a calculated one from the Materials Project"}, "values": {"host_band_gap_eV": 2.06, "stable_charges": [0], "transition_levels": []}, "ground_state": {"method": "r²SCAN", "program": "our DFT code", "energy_above_hull_meV_per_atom": 5, "magnetic_order": "none"}, "notes_on_the_results": {"notes": ["The defect is neutral at every Fermi level, with no level found in the gap. No positive state was found to be stable in the gap. No negative state was found to be stable in the gap.", "Counting from the valence-band top, the study from r²SCAN's energies, in the same gap, has no level in the gap.", "At a charge of 0, it has 4 S at 2.28 Å, where In had 4 S at 2.48 Å."], "on_the_method": {"known_error": "This sort of defect wasn't checked systematically, but donors' levels deeper than 0.1 eV were 0.3 eV from measured ones on average, and anion vacancies' 0.5 eV."}}, "run_times": {"this_property": ["Our DFT code, r²SCAN single point (8 atoms, 75 k-points): 6 s on 4 vCPUs (Intel Xeon 6975P-C).", "Our DFT code, HSE06 single point (8 atoms, 5×5×5 k-mesh): 42 s on 16 vCPUs (AMD EPYC).", "Our DFT code, r²SCAN single point with band energies (8 atoms, 128 k-points, bands at 4 k-points): 8 s on 4 vCPUs (AMD EPYC).", "Our DFT code, r²SCAN DFPT Γ-point phonons, permittivity and Born charges with their ground state (8 atoms, 128 k-points, further k-points of its own for the field's response): 32 s on 16 vCPUs (AMD EPYC 9R45).", "pydefect, finite-size charge corrections, 13 runs: 2 to 3 s each on 4 vCPUs (AMD EPYC), summing to 34 s.", "Its runs, timed or not, include those on the perfect crystal, and the semilocal search for the defect's structures."]}}